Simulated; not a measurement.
{"formula": "Sr3W2O9", "space_group": "C2/c", "property": "band gap under pressure", "method": {"name": "r²SCAN, from cells of slightly less and more volume with the shape and atoms relaxed, at 0 K", "program": "dft", "known_error": "In our tests of r²SCAN on nine mostly stiff crystals without moments, the gap's dE/d ln V was on average 1.0 eV from the measured one and its dE/dP 7 meV per GPa, though a soft crystal's error per GPa can be many times that."}, "notes": ["The slopes leave out spin–orbit coupling, which can change them.", "The remaining notes are on the crystal's structure and ground state.", "The measured crystal that matches it was made under high pressure, and may be only metastable at normal pressure.", "In a wide-gap oxide of Ti, V, Nb, Ta, Mo or W, the gap in r²SCAN is typically 0 to 15% below the measured edge of absorption, by our tests."], "caution": "Some of these results are doubtful; see the notes after them.", "structure": {"cell": {"a": 9.666, "b": 5.586, "c": 13.779, "beta": 103.15}, "sites": [["Sr", "4e", 0, 0.2403, 0.25], ["Sr", "8f", 0.1035, 0.2518, 0.5629], ["W", "8f", 0.1988, 0.2594, 0.844], ["O", "4e", 0, 0.7462, 0.25], ["O", "8f", 0.1163, 0.2059, 0.0906], ["O", "8f", 0.1203, 0.4832, 0.9125], ["O", "8f", 0.1579, 0.0071, 0.406], ["O", "8f", 0.2443, 0.4284, 0.2616]], "relaxed_in": "r²SCAN", "starting_structure": "a measured one from the Crystallography Open Database"}, "values": {"gap_slope_with_pressure_meV_per_GPa": null, "gap_slope_with_log_volume_eV": null, "least_direct_gap_slope_with_log_volume_eV": null, "hydrostatic_bulk_modulus_GPa": 106}, "ground_state": {"method": "r²SCAN", "program": "dft", "energy_above_hull_meV_per_atom": 17, "band_gap_eV": 3.32, "band_gap_with_spin_orbit_eV": 3.24, "magnetic_order": "none"}, "notes_on_the_results": {"notes": ["With 2% less and more volume (steps of 0.02 in ln V), and the shape and atoms relaxed, the pressure changes by +2.28 and −1.94 GPa, which is a bulk modulus of 106 GPa. Each 1% of volume changes a by 0.25%, b by 0.39% and c by 0.35%, and the angles too.", "The r²SCAN gap changes by −36 meV when squeezed and by +50 meV when stretched. Those make no single slope. The squeezed side alone gives a dE/d ln V of 1.79 eV and the stretched side 2.51, and neither counts as a result.", "The least direct gap changes by −32 meV when squeezed and by +46 meV when stretched. Those make no single slope. The squeezed side alone gives a dE/d ln V of 1.60 eV and the stretched side 2.31, and neither counts as a result."]}, "run_times": {"this_property": ["r²SCAN relaxation in a fixed cell, 9 runs (28 atoms, 120 k-points): from 59 s (5 steps) to 3.9 min (8 steps) on 16 vCPUs (AMD EPYC), summing to 17 min.", "r²SCAN single point with band energies, 3 runs (28 atoms, 30 k-points): from 8 s (bands at 42 k-points) to 21 s (bands at 35 k-points) on 16 vCPUs (AMD EPYC), summing to 41 s.", "Together these used 4.8 vCPU-hours."]}}